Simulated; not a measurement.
{"formula": "Al2SnSe4", "space_group": "I4/m", "property": "relaxed structure and formation energy", "method": {"name": "r²SCAN+rVV10", "program": "dft"}, "notes": ["A learned potential took the relaxation's first steps, and DFT finished it. No distortion of lower symmetry was looked for, except any that an order of spins or orbitals brings, so the crystal may be unstable against one.", "The values with spin–orbit coupling rest on a further run, with no atom moved. All the others leave it out.", "The hull is built from a list of measured and predicted phases of these elements, in the same method. Most of those were relaxed by a learned potential and then loosely by DFT, which in a few left the potential's cell as it was.", "The formation energy is relative to fcc Al, grey Sn and trigonal Se."], "caution": "Some of these results are doubtful; see the notes after them.", "structure": {"cell": {"a": 7.735, "c": 6.154}, "sites": [["Al", "4d", 0, 0.5, 0.25], ["Sn", "2a", 0, 0, 0], ["Se", "8h", 0.1808, 0.3454, 0]], "relaxed_in": "r²SCAN+rVV10", "before_relaxation": {"source": "a calculated one from the Alexandria database", "space_group": "I4/m", "cell": {"a": 7.913, "c": 6.239}, "sites": [["Al", "4d", 0, 0.5, 0.25], ["Sn", "2a", 0, 0, 0], ["Se", "8h", 0.1736, 0.3424, 0]]}}, "values": {"formation_energy_eV_per_atom": -0.757, "energy_above_hull_meV_per_atom": 97, "cohesive_energy_eV_per_atom": 3.87, "band_gap_eV": 0.73, "gap_is_direct": false, "least_direct_gap_eV": 1.0, "density_g_per_cm3": 4.41, "volume_Å3_per_atom": 26.3, "magnetic_order": "none", "formation_energy_with_spin_orbit_eV_per_atom": -0.752, "band_gap_with_spin_orbit_eV": 0.71, "least_direct_gap_with_spin_orbit_eV": 0.97, "dimensions_of_bonding": 3, "is_polar": false, "nearest_neighbours_Å": {"Al–Se": 2.4, "Sn–Se": 3.01}, "neighbours": {"Al": "4 Se at 2.40 Å [AlSe₄ tetrahedron, angles 100 to 114°]", "Sn": "4 Se at 3.01 Å [SnSe₄ square]", "Se": "2 Al at 2.40 Å (80° apart) and 1 Sn at 3.01 Å"}, "shortest_distances_of_other_pairs_Å": {"Al–Al": 3.08}, "lowest_mixture_of_other_formulas": [{"formula": "Al4SnSe7", "space_group": "Pc", "share_of_atoms": 0.857, "formation_energy_eV_per_atom": -0.917, "structure_is_by_analogy": true}, {"formula": "SnSe", "space_group": "Pnma", "share_of_atoms": 0.143, "formation_energy_eV_per_atom": -0.478, "structure_is_from": "the Materials Project"}], "energy_above_that_mixture_meV_per_atom": 97}, "notes_on_the_results": {"notes": ["Through its 4 Se, Al shares edges with 2 Al, and corners with 4 Sn. Through its 4 Se, Sn shares corners with 8 Al.", "Another structure of this formula, one built by analogy with a form of PbAl₂Se₄, in space group Cccm, lies 69 meV per atom below the crystal. That structure has a formation energy of −0.827 eV per atom and 25.4 Å³ per atom, and is listed with 14 atoms in its primitive cell. On its own mesh of k-points, that structure's gap is 2.0 eV in r²SCAN+rVV10.", "No moments survive from a start with parallel spins.", "The band gap is indirect, from a point near k = (0.38, 0.11, 0.13) to Γ. The least direct gap lies at a point near k = (0.21, 0.04, 0). Here k is in the reciprocal axes of the conventional cell.", "At its size, the gap in r²SCAN+rVV10 is typically 20 to 40% too narrow, by our tests, and can be under half the real one."], "on_the_method": {"known_error": "On compounds with a large volume per atom in our tests, it missed measured formation enthalpies by 0.06 eV per atom and volumes by 1.7% on average. Its competing phases and elements may have used any of our builds. Put on one zero, their energies agreed within 0.13 meV per atom in nine of ten, but about one magnetic run in fifty ended in another state."}}, "run_times": {"relaxation_and_ground_state": ["The learned potential PET-MAD, first guess at the structure, which DFT may not use (7 atoms): 16 s on 4 vCPUs (AMD EPYC).", "r²SCAN+rVV10 single point, 3 runs (7 atoms): from 6 s (4×4×4 k-mesh) to 9 s (192 k-points) on 4 vCPUs (AMD EPYC), summing to 24 s.", "r²SCAN+rVV10 relaxation (7 atoms, 96 k-points, 6 steps): 16 s on 4 vCPUs (AMD EPYC).", "r²SCAN+rVV10 single point with band energies (7 atoms, 5×5×5 k-mesh, bands at 108 k-points): 9 s on 16 vCPUs (AMD EPYC).", "r²SCAN+rVV10 single point with band energies, 2 runs (7 atoms, 5×5×5 k-mesh): 9 s (bands at 34 k-points) and 16 s (bands at 53 k-points) on 4 vCPUs.", "r²SCAN+rVV10+SOC single point with band energies (7 atoms, 4×4×4 k-mesh, bands at 11 k-points): 6 s on 16 vCPUs (AMD EPYC).", "Together these used 9.4 vCPU-minutes."]}}